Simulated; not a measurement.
{"formula": "TlAgCu2F8", "space_group": "I422", "property": "effective masses", "method": {"name": "r²SCAN without spin–orbit coupling or phonons, as the bare bands' conductivity masses, averaged over each edge's carriers at 300 K", "program": "The DFT code and BoltzTraP2 26.3.1", "known_error": "We have no test on magnets or on bands as narrow as its holes', whose masses depend strongly on the functional, and whose real carriers often hop as small polarons."}, "notes": ["A carrier's mass is the harmonic mean over directions.", "The distance to the next band is the least at one k-point, among the states within 0.1 eV of the edge.", "Spin–orbit coupling on its heavy atoms can change the masses markedly.", "The moments are held in their order, which a real crystal may have lost at 300 K. Another order, even of nearly the same energy, can halve or double a heavy mass.", "The remaining notes are on the crystal's structure and ground state.", "With spin–orbit coupling a gap in r²SCAN is usually too narrow, so it needn't be nearer the real one than the gap without.", "r²SCAN can choose the wrong magnetic order, or give one to a crystal that really has none."], "caution": "Some of these results are doubtful; see the notes after them.", "values": {"electron_mass_mₑ": 0.67, "electron_masses_by_direction_mₑ": {"in the ab plane": 0.72, "along c": 0.59}, "electron_density_of_states_mass_mₑ": 0.64, "effective_density_of_conduction_states_at_300_K_per_cm3": 1.3e+19, "distance_to_the_next_conduction_band_of_its_spin_eV": 0.33, "hole_mass_mₑ": 49, "hole_masses_by_direction_mₑ": {"in the ab plane": 49, "along c": 48}, "hole_density_of_states_mass_mₑ": 24, "effective_density_of_valence_states_at_300_K_per_cm3": 2.9e+21, "distance_to_the_next_valence_band_of_its_spin_eV": 0.0}, "structure": {"cell": {"a": 5.47, "c": 10.235}, "sites": [["Tl", "2a", 0, 0, 0], ["Ag", "2b", 0, 0, 0.5], ["Cu", "4d", 0, 0.5, 0.25], ["F", "16k", 0.161, 0.3071, 0.1229]], "relaxed_in": "r²SCAN", "starting_structure": "a calculated one, made by putting other elements into a structure from the Materials Project or the Crystallography Open Database and relaxing it with the learned potential PET-OMat"}, "ground_state": {"method": "r²SCAN", "program": "dft", "energy_above_hull_meV_per_atom": 1, "magnetic_order": "antiferromagnetic"}, "notes_on_the_results": {"notes": ["The gap of these bands, 1.01 eV, is well under HSE06's, 2.34, but HSE06 can overstate the gaps of such compounds, so either may be the nearer.", "The magnetic cell is twice as large as the crystal's primitive cell. That folds the bands, so the next band can be the same one, brought from another wavevector.", "The remaining notes are on the crystal's structure and ground state.", "Without a U, the gap in r²SCAN of a compound with moments on an open d shell can be several times too narrow."]}, "run_times": {"this_property": ["r²SCAN single point with band energies, 5 runs (24 atoms, 128 k-points, spin-polarised): from 38 s (bands at 30 k-points) to 2.9 min (bands at 320 k-points) on 16 vCPUs (Intel Xeon), summing to 7.7 min.", "BoltzTraP2, band interpolation and Boltzmann transport (24 atoms, 22 bands, 126 irreducible k-points): 6 s on 4 vCPUs (Intel Xeon).", "Together these used 2.1 vCPU-hours."]}}